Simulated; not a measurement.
{"formula": "Eu2PdSi3", "space_group": "P6/mmm", "property": "relaxed structure and formation energy", "method": {"name": "r²SCAN", "program": "dft", "known_error": "On alloys and other crystals with few anions or none in our tests, it missed measured formation enthalpies by 0.05 eV per atom and volumes by 1.5% on average. Its competing phases and elements may have used one too. Put on one zero, their energies agreed within 0.13 meV per atom in nine of ten, but about one magnetic run in fifty ended in another state."}, "notes": ["A learned potential took the relaxation's first steps, and DFT finished it. No distortion of lower symmetry was looked for, except any that an order of spins or orbitals brings, so the crystal may be unstable against one.", "The hull is built from a list of measured and predicted phases of these elements, in the same method. Most of those were relaxed by a learned potential and then loosely by DFT, which in a few left the potential's cell as it was.", "In our tests the cohesive energies of 22 transition metals missed by 0.4 eV per atom on average, and a compound carries its elements' errors in proportion.", "The states at the Fermi level are averaged over about 0.1 eV.", "A label such as Eu1 counts that element's sites, in the structure's order.", "r²SCAN puts Eu's filled 4f levels too high, which narrows the gap of a compound of divalent Eu or closes it, and its volume can be 5% too small.", "r²SCAN can choose the wrong magnetic order in a metal."], "values": {"formation_energy_eV_per_atom": -0.808, "energy_above_hull_meV_per_atom": 0, "cohesive_energy_eV_per_atom": 4.55, "band_gap_eV": 0.0, "states_at_fermi_level_per_eV_per_atom": 0.75, "unenhanced_sommerfeld_coefficient_mJ_per_K2_per_mol_of_atoms": 1.78, "density_g_per_cm3": 6.4, "volume_Å3_per_atom": 21.4, "magnetic_order": "ferrimagnetic", "kind_of_order_is_decided_in_this_method": true, "net_moment_μB_per_formula_unit": 6.97, "dimensions_of_bonding": 3, "is_polar": false, "nearest_neighbours_Å": {"Si–Si": 2.36, "Pd–Si": 2.42, "Eu–Si": 3.2, "Eu–Pd": 3.22}, "neighbours": {"Eu1": "12 Si at 3.20 Å", "Eu2": "4 Pd at 3.22 Å and 8 Si at 3.23 Å", "Pd": "3 Si at 2.42 Å and 6 Eu at 3.22 Å", "Si": "2 Si at 2.36 Å, 1 Pd at 2.42 Å and 6 Eu (2 at 3.20 and 4 at 3.23 Å)"}, "lowest_mixture_of_other_formulas": [{"formula": "Eu3Si4", "space_group": "Immm", "share_of_atoms": 0.583, "formation_energy_eV_per_atom": -0.644, "structure_is_from": "Alexandria"}, {"formula": "EuPd2Si2", "space_group": "I4/mmm", "share_of_atoms": 0.417, "formation_energy_eV_per_atom": -0.851, "structure_is_from": "the Materials Project"}], "energy_above_that_mixture_meV_per_atom": -78}, "measured": ["Measured at an unlisted temperature: a = 8.319 Å and c = 4.359 Å (Zeitschrift für Naturforschung B 58, 971, 2003; COD 7222803). The relaxed volume is 1.7% smaller. In the measured cell, the relaxed fractional coordinates put every atom within 0.02 Å of its measured place.", "Measured: volume 21.77 Å³/atom (diffraction)."], "structure": {"cell": {"a": 8.283, "c": 4.321}, "sites": [["Eu", "1a", 0, 0, 0], ["Eu", "3f", 0.5, 0, 0], ["Pd", "2d", "1/3", "2/3", 0.5], ["Si", "6m", 0.1647, 0.3294, 0.5]], "relaxed_in": "r²SCAN", "before_relaxation": {"source": "a measured one from the Crystallography Open Database", "space_group": "P6/mmm", "cell": {"a": 8.319, "c": 4.359}, "sites": [["Eu", "1a", 0, 0, 0], ["Eu", "3f", 0.5, 0, 0], ["Pd", "2d", "1/3", "2/3", 0.5], ["Si", "6m", 0.1638, 0.3276, 0.5]]}}, "notes_on_the_results": {"notes": ["The formation energy is relative to distorted bcc Eu (antiferromagnetic in r²SCAN), fcc Pd (ferromagnetic in r²SCAN, unlike the real metal; the moments lower it by about 10 meV per atom) and diamond Si.", "Learned potentials relaxed some other structures of this formula and put them higher, and DFT didn't calculate them, so one may still be lower. The nearest are in space groups Pmm2 and Imm2, and are estimated to lie about 50 and 55 meV per atom higher.", "The relaxed crystal is itself among the listed phases, one from the Materials Project, and the Materials Project or the COD lists a sample in its space group."]}, "run_times": {"relaxation_and_ground_state": ["r²SCAN single point, 5 runs (12 atoms, spin-polarised): from 16 s (54 k-points) to 39 s (324 k-points, light settings) on 4 vCPUs (AMD EPYC), summing to 2.5 min.", "r²SCAN single point, 9 runs (spin-polarised): from 11 s (12 atoms, 225 k-points, light settings) to 88 s (24 atoms, 162 k-points, light settings) on 16 vCPUs, summing to 3.9 min.", "r²SCAN relaxation, 2 runs (12 atoms, spin-polarised, 5 steps): 19 s (225 k-points) and 27 s (432 k-points) on 16 vCPUs (AMD EPYC).", "r²SCAN single point with band energies (12 atoms, 432 k-points, bands at 98 k-points, spin-polarised): 29 s on 16 vCPUs (AMD EPYC).", "Together these used 93 vCPU-minutes."]}}